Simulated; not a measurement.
{"formula": "CaIrO3", "space_group": "Cmcm", "property": "core-level shift in X-ray photoemission", "of": {"line": "Ca 2p", "reference": "calcium, in space group 225"}, "method": {"name": "r²SCAN without spin–orbit coupling, with a core electron lifted to the Fermi level on one atom in a supercell of 100 atoms, and the valence electrons relaxed (ΔSCF). Our own script subtracts the reference crystal's result", "program": "VASP 6.6.1 (and our DFT code for the ground state's spin–orbit coupling)", "known_error": "Our only tests on magnets were ten lines of Fe, Co, Ni, NiO, Co₃Sn₂S₂, CuBi₂O₄ and VN (to which r²SCAN gives moments), of which divalent Cu's lay 1.5 eV below the measured one, and the others from 0.7 below to 0.4 above, while in ionic oxides without moments most lines were about 1 eV too high."}, "notes": ["A positive shift is a higher binding energy than the reference's. The initial-state part is from the level's depth in the ground state, and the screening part is positive where the hole is screened less well than in the reference. Satellites, vibrations and surfaces are left out.", "The level's depth is from the crystal's own cell, and the screening part from two runs of the supercell with the same settings, with the hole and without. There the hole's atom is a species of its own, and the others may have softer PAW files.", "The reference was calculated at its measured structure.", "The remaining notes are on the crystal's structure and ground state.", "Without a U, r²SCAN can turn an insulating oxide or halide with moments into a metal.", "The magnetic orders were compared without spin–orbit coupling, which is strong on Ir, and can change which is lowest.", "r²SCAN can give a metal moments that are too large, or that the real one lacks, and can choose the wrong order."], "caution": "Some of these results are doubtful; see the notes after them.", "values": {"binding_energy_from_the_fermi_level_eV": 344.94, "binding_energy_shift_eV": -1.26, "initial_state_part_eV": -3.0, "screening_part_eV": 1.74, "counted_from": "the Fermi level", "reference_counted_from": "the Fermi level"}, "structure": {"cell": {"a": 3.17, "b": 9.778, "c": 7.288}, "sites": [["Ca", "4c", 0, 0.2483, 0.25], ["Ir", "4a", 0, 0, 0], ["O", "4c", 0, 0.9217, 0.25], ["O", "8f", 0, 0.3745, 0.5506]], "relaxed_in": "r²SCAN", "starting_structure": "a measured one from the Crystallography Open Database"}, "ground_state": {"method": "r²SCAN", "program": "Our DFT code, and our DFT code for spin–orbit coupling, in r²SCAN's locally collinear form", "energy_above_hull_meV_per_atom": 0, "magnetic_order": "antiferromagnetic", "kind_of_order_is_decided_in_this_method": false}, "notes_on_the_results": {"notes": ["The spins were started in the crystal's antiferromagnetic order. The reference, calcium, is calculated with no moments allowed, so any shift includes what the moments themselves do.", "A magnetic oxide or halide that has no gap here may be a false metal, whose orbitals can rearrange throughout the supercell once the hole lowers the symmetry, and so make the hole too cheap. A cell of 40 atoms gives the same cost within 0.1 eV, which shows no sign of such a rearrangement. It doesn't tell whether the real crystal has a gap.", "The remaining notes are on the crystal's structure and ground state.", "Learned potentials relaxed some other structures of this formula and put them higher, and DFT didn't calculate them, so one may still be lower.", "The magnetic order is undecided, since the lowest states are too close to rank with confidence.", "With the coupling, single spins ended up to 23° from their starting order and axis, so its changes include that.", "With spin–orbit coupling, Ir's spin density can point many ways within each atom, and r²SCAN has no unique form for that. The run with it takes the locally collinear form, which follows the spin's direction at each point. The gap and Ir's spin can depend strongly on that choice, and on the code. The projected form, which is our DFT code's default and takes only the spin along one axis, tends to give narrower gaps, and the multicollinear form wider ones. None is known to be the most accurate."]}, "run_times": {"this_property": ["VASP, r²SCAN ground state with its core levels, 2 runs: 11 s (1 atom, 17×17×17 k-mesh) and 20 min (20 atoms, 480 k-points, spin-polarised) on 16 vCPUs.", "VASP, r²SCAN ΔSCF core-level binding energy from a ground state and a core-hole run, 3 runs: from 15 min (27 atoms, 3×3×3 k-mesh) to 55 min (100 atoms, 24 k-points, spin-polarised) on 16 vCPUs (AMD EPYC), summing to 2.0 h.", "Together these used 38 vCPU-hours.", "Its runs, timed or not, include those on its reference."]}}